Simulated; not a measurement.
{"formula": "Ce8VS17", "space_group": "C2/m", "property": "effective masses", "method": {"name": "r²SCAN without spin–orbit coupling or phonons, as the bare bands' conductivity masses, averaged over each edge's carriers at 300 K", "program": "The DFT code and BoltzTraP2 26.3.1"}, "notes": ["A carrier's mass is the harmonic mean over directions.", "The distance to the next band is the least at one k-point, among the states within 0.1 eV of the edge.", "A density-of-states mass is that of one band with both spins which would hold as many carriers.", "The moments are held in their order, which a real crystal may have lost at 300 K. Another order, even of nearly the same energy, can halve or double a heavy mass.", "Values are capped at 50 mₑ. A heavier mass is only rough, and the interpolation's noise can make it far too light.", "Coordinates of k are in the reciprocal axes of the conventional cell.", "The remaining notes are on the crystal's structure and ground state.", "r²SCAN leaves the 4f electron of trivalent Ce at the Fermi level, which can make an insulator a metal. A partly filled 4f shell has several states in r²SCAN, and a calculation can end in one that is up to 0.1 eV per atom above the lowest.", "Beside the open 4f shell of trivalent Ce, Eu or Yb, the gap in r²SCAN usually opens at the 4f levels, and was 4 to 8 times too narrow in our tests on five oxides.", "r²SCAN can choose the wrong magnetic order, or give one to a crystal that really has none."], "caution": "Some of these results are doubtful; see the notes after them.", "structure": {"cell": {"a": 13.395, "b": 8.511, "c": 10.506, "beta": 100.68}, "sites": [["Ce", "4i", 0.2062, 0, 0.4561], ["Ce", "4i", 0.3158, 0, 0.9772], ["Ce", "8j", 0.0573, 0.2444, 0.7058], ["V", "2a", 0, 0, 0], ["S", "2c", 0, 0, 0.5], ["S", "4i", 0.0602, 0, 0.2239], ["S", "4i", 0.2077, 0, 0.7218], ["S", "4i", 0.3029, 0, 0.2427], ["S", "4i", 0.4784, 0, 0.8326], ["S", "8j", 0.1272, 0.3032, 0.4676], ["S", "8j", 0.1306, 0.1902, 0.973]], "relaxed_in": "r²SCAN", "starting_structure": "a guess, made by putting other elements into another crystal's structure, and relaxing or resizing it with learned potentials"}, "values": {"electron_mass_mₑ": 30, "electron_masses_by_direction_mₑ": {"at 8° from c": 17, "along b": 36, "at 8° from the normal to the bc plane": "over 50"}, "electron_density_of_states_mass_mₑ": 13, "effective_density_of_conduction_states_at_300_K_per_cm3": 1.1e+21, "conduction_bottom_at": "zone-boundary point k = (0, 0, 0.5)", "distance_to_the_next_conduction_band_of_its_spin_eV": 0.0, "distance_to_the_conduction_bottom_of_the_other_spin_eV": 0.23, "hole_mass_mₑ": 10, "hole_masses_by_direction_mₑ": {"along b": 5.8, "at 4° from c": 10, "at 4° from the normal to the bc plane": 33}, "hole_density_of_states_mass_mₑ": 5.0, "effective_density_of_valence_states_at_300_K_per_cm3": 2.8e+20, "valence_top_at": "zone-boundary point k = (1, 0, −0.5)", "distance_to_the_next_valence_band_of_its_spin_eV": 0.0, "distance_to_the_valence_top_of_the_other_spin_eV": 0.32}, "ground_state": {"method": "r²SCAN", "program": "dft", "energy_above_hull_meV_per_atom": 20, "magnetic_order": "ferromagnetic", "kind_of_order_is_decided_in_this_method": false}, "notes_on_the_results": {"notes": ["The conduction band comes within 0.02 eV of its bottom at the zone-boundary point k = (1, 0, −0.5) too.", "Electrons, whose edge lies at the zone-boundary point k = (0, 0, 0.5): 16.6 mₑ at 8° from c, 35.9 along b and 91 at 8° from the normal to the bc plane, with a harmonic mean of 30.2. Their band comes within 0.02 eV of that edge at the zone-boundary point k = (1, 0, −0.5), where the gap counts as direct. Their density-of-states mass, that of one band with both spins which would hold as many carriers as all their valleys do, is 12.7 mₑ. At the edge's own wavevector, the next band of its spin lies 0.04 eV higher. Among the states within 0.1 eV of the edge, that vertical distance falls to zero. The other spin's edge lies about 0.23 eV higher.", "HSE06 leaves no gap, so the real crystal may be a semimetal without these band edges.", "The conduction band may be cerium's 4f, which r²SCAN misplaces.", "The remaining notes are on the crystal's structure and ground state.", "The magnetic order is undecided, since the lowest states are too close to rank with confidence."], "on_the_method": {"known_error": "We have no test on magnets or on bands as narrow as its electrons' and holes', whose masses depend strongly on the functional, and whose real carriers often hop as small polarons."}}, "run_times": {"this_property": ["r²SCAN single point with band energies, 8 runs (26 atoms, 72 k-points, spin-polarised): from 55 s (bands at 1 k-point) to 4.9 min (bands at 160 k-points) on 16 vCPUs (Intel Xeon), summing to 22 min.", "BoltzTraP2, band interpolation and Boltzmann transport (26 atoms, 73 bands, 192 irreducible k-points): 10 s on 4 vCPUs (Intel Xeon).", "Together these used 6.0 vCPU-hours."]}}